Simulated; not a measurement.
{"formula": "Rb2NaScBr6", "space_group": "I4/m", "property": "refractive index and optical absorption", "method": {"name": "r²SCAN+rVV10 by independent particles, moved to HSE06's gap, without excitons, local fields, phonons or spin–orbit coupling", "program": "dft", "known_error": "In our tests on 54 crystals with direct gaps over 1.2 eV, it missed the refractive index measured below the gap by 3% on average, while Abbe numbers were about a quarter too high, and absorption near the edge was often only half the measured."}, "notes": ["The onsets rest on HSE06's gap, which is too narrow in such halides, and leave out excitons, which lower a real edge and so take back part of that error. In our tests on five, that gap lay from 1.5 eV under the measured edge of absorption to 0.3 above it.", "Coordinates of k are in the reciprocal axes of the conventional cell.", "The remaining notes are on the crystal's structure and ground state.", "The gap of a halide in r²SCAN+rVV10 is typically 25 to 35% too narrow, by our tests."], "caution": "Some of these results are doubtful; see the notes after them.", "values": {"refractive_index_at_long_wavelengths": 1.78, "electronic_permittivity": 3.15, "refractive_index_at_589_nm": 1.82, "birefringence_at_long_wavelengths": 0.001, "birefringence_at_589_nm": 0.0, "abbe_number": 26, "onset_of_direct_absorption_at_1_per_μm_eV": 4.77, "onset_above_band_gap_eV": 0.11, "onset_of_direct_absorption_at_10_per_μm_eV": 4.88, "direct_absorption_at_589_nm_per_μm": 0, "efficiency_of_an_ideal_solar_cell_0.5_μm_thick_by_direct_absorption_percent": 0.0}, "structure": {"cell": {"a": 7.558, "c": 11.143}, "sites": [["Rb", "4d", 0, 0.5, 0.25], ["Na", "2a", 0, 0, 0], ["Sc", "2b", 0, 0, 0.5], ["Br", "4e", 0, 0, 0.2615], ["Br", "8h", 0.2049, 0.3146, 0]], "relaxed_in": "r²SCAN+rVV10", "starting_structure": "a calculated one from the Open Quantum Materials Database"}, "ground_state": {"method": "r²SCAN+rVV10", "program": "dft", "energy_above_hull_meV_per_atom": 0, "magnetic_order": "none"}, "notes_on_the_results": {"notes": ["Every transition is moved up by 1.01 eV, which makes the least direct gap 4.66 eV, as in HSE06. That is also its band gap.", "The transition across r²SCAN+rVV10's least direct gap, at the zone-boundary point k = (0.5, 0.5, 0), is forbidden or nearly so: its Kane energy 2|p|²/m is under 0.01 eV. The first transition at that point whose mean Kane energy is 1 eV or more lies 0.43 eV higher.", "The polarisations' onsets lie close together: their spread, from where one reaches 1 per μm to where all do, is 0.04 eV.", "Up to 12 eV, the mean ε₂, smoothed by 0.1 eV, has 5 peaks, of which the lowest in energy and the most prominent are 3.8 at 5.1 eV, 2.7 at 6.4 eV, 3.1 at 7.7 eV and 3.7 at 9.1 eV.", "Spin–orbit coupling, which is left out, narrows the band gap by 0.09 eV, and may move the onsets by as much."]}, "run_times": {"this_property": ["HSE06 single point with band energies (10 atoms, 16 k-points, bands at 3 k-points): 32 s on 16 vCPUs (Intel Xeon).", "r²SCAN+rVV10 single point with independent-particle optics (10 atoms, 4×4×4 k-mesh, 101 bands, k·p interpolation between the k-points): 51 s on 4 vCPUs (Intel Xeon).", "r²SCAN+rVV10 single point with independent-particle optics (10 atoms, 4×4×4 k-mesh, 1 k-point for the optics, 32 empty bands): 25 s on 4 vCPUs (Intel Xeon).", "Together these used 14 vCPU-minutes."]}}